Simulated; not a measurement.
{"formula": "Sc4O4S3", "space_group": "Amm2", "property": "spin–orbit splittings at the band edges", "method": {"name": "r²SCAN with spin–orbit coupling", "program": "dft", "known_error": "In our tests on 11 semiconductors with no atom heavier than tellurium, r²SCAN's split-off energies were typically 5% under the measured ones (in Carrier and Wei, arXiv:cond-mat/0403409), while its gaps are usually too narrow, and its spin splittings have had only one test against measurement (Sakano et al., arXiv:1205.3005)."}, "notes": ["The bands, and so the gap, were made self-consistent with spin–orbit coupling, with no atom moved.", "Coordinates of k are in the reciprocal axes of the conventional cell.", "The remaining notes are on the crystal's structure and ground state.", "The gap in r²SCAN is typically 20 to 30% too narrow, by our tests."], "values": {"r²SCAN_gap_without_the_coupling_eV": 1.93, "r²SCAN_gap_with_the_coupling_eV": 1.93, "valence_top_at": "zone-boundary point k = (0.5, 0, 0)", "conduction_bottom_at": "zone-boundary point k = (0.5, 0, 1)", "valence_spin_splitting_meV": 0, "valence_spin_splitting_coefficient_α_eV_Å": "under 0.05", "conduction_spin_splitting_meV": 0, "conduction_spin_splitting_coefficient_α_eV_Å": "under 0.05"}, "structure": {"cell": {"a": 7.825, "b": 3.513, "c": 11.323}, "sites": [["Sc", "2a", 0, 0, 0], ["Sc", "2b", 0.5, 0, 0.0134], ["Sc", "4c", 0.2381, 0, 0.677], ["O", "2a", 0, 0, 0.5928], ["O", "2b", 0.5, 0, 0.6139], ["O", "4c", 0.2459, 0, 0.0767], ["S", "2a", 0, 0, 0.3191], ["S", "4c", 0.3642, 0, 0.3436]], "relaxed_in": "r²SCAN", "starting_structure": "a calculated one from the Alexandria database"}, "ground_state": {"method": "r²SCAN", "program": "dft", "energy_above_hull_meV_per_atom": 52, "magnetic_order": "none"}, "notes_on_the_results": {"notes": ["Without the coupling, neither edge is a threefold level that lies clear of the other bands, so no split-off energy is given.", "Spins at the valence edge: the band's two branches lie within 1 meV of each other. Near the zone-boundary point k = (0.5, 0, 0) they have no splitting that is linear in k, or one with a coefficient under 0.05 eV Å.", "Spins at the conduction edge: the band's two branches lie within 1 meV of each other. Near the zone-boundary point k = (0.5, 0, 1) they have no splitting that is linear in k, or one with a coefficient under 0.05 eV Å. The fit gives about 0.024, which is too small to be resolved here."]}, "run_times": {"this_property": ["r²SCAN+SOC single point with band energies (11 atoms, 81 k-points, with a search for the band edges over many further k-points): 23 s on 16 vCPUs (AMD EPYC)."]}}